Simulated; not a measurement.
{"material": "ScAg₄ on 6H-SiC(0001)", "family": "contacts to silicon carbide", "design": {"semiconductor": "6H-SiC", "face": "(0001)", "contact": "ScAg4"}, "name": "ScAg₄ on 6H-SiC(0001)", "semiconductor": "6H-SiC", "semiconductor_face": "(0001)", "contact": "ScAg4", "contact_structure": "relaxed from COD 2105374", "contact_space_group": "I4/m", "spin": "none, so any magnetic order is left out", "terminating_element": null, "segregated_element": null, "method": "Periodic cells of alternating semiconductor and contact, each with two interfaces and its own orientation of the contact, which takes the strain. The learned potential PET-MAD chose each cell's endings and arrangement. Our DFT code then relaxed all but the semiconductor's middle in r²SCAN (PAW, 480 eV). A barrier joins r²SCAN's Fermi level to the bulk's HSE06 band edges through the electrostatic potential in that middle, with spin–orbit coupling in the valence edge. It is the named face's, and the interface energy is the mean of that face's and the opposite one's. The interface energy is against the bulk semiconductor and the strained contact, whose strain energy is the learned potential's, at the chemical potentials given, which are in the middle of any range that is left free, and against the pure element for any added atoms. That with no reservoir has each cell at the potentials that favour it least, of those that the two crystals allow. A relaxation has settled once its forces are under 0.12 eV/Å and the next step promises under 0.03 eV, or once they are under 0.35 eV/Å and two steps have gained under 0.03 eV.", "check_against_measurements": {"summary": "This method failed its comparison with measurements on such contacts. Against 8 published barriers of cleanly laid or reacted contacts on bare 6H-SiC, it was 0.39 eV off (root mean square), and 0.18 eV too high on average. Seven more, on oxygen-covered 3C-SiC, were 0.71 eV too low. Over all 15, the difference between two contacts was 0.51 eV off, which is worse than the 0.41 eV of predicting none, and had the right sign in only 12 of 23 pairs that differ by 0.2 eV or more. Most compounds, and interface energies, are unchecked. The calculated gaps are 0.11 to 0.14 eV under the measured ones in Hara's thesis (Kyoto University). So these values are this method's, and aren't known to be a real contact's.", "properties": {}}, "notes": ["on this polar face the barrier is rough, as the potential's slope in the semiconductor's middle is followed in a straight line to the face", "every interface is clean and at 0 K; the search lets the outer 3 to 4 Å of each crystal mix, which for a reactive metal can take up most or all of the contact, as that may be only 11 Å thick", "the search is short and can miss the lowest arrangement, and the barriers have no image lowering or band bending", "the k-mesh is shifted to leave out the zone's centre, so states at a band's very edge aren't sampled; a negative barrier means that the Fermi level lies in the band, and its size is rough", "VASP supplied the band edges' small steps from the k-mesh to the true extrema, and the spin–orbit shift", "the search could add or remove outer atoms, so the element that meets the contact needn't be the one that usually ends this face"], "electron_barrier_eV": 0.96, "hole_barrier_eV": 1.95, "hse06_band_gap_eV": 2.91, "interface_energy_J_per_m2": 1.29, "interface_energy_with_no_reservoir_J_per_m2": 1.62, "values_are": "means over the cells", "cells_without_a_result": 0, "barrier_standard_error_eV": 0.19, "barrier_standard_error_is": "from the 0.27 eV by which such a contact's cells usually scatter", "chemical_potentials_against_the_elements_eV": {"Si": -0.36, "C": -0.36, "Sc": -0.49, "Ag": -0.12}, "cells": [{"contact_face": "(121)", "contact_strains_percent": [6.0, 4.2], "area_angstrom2": 41.0, "formula": "C45Ag21Sc9Si45", "electron_barrier_eV": 0.89, "hole_barrier_eV": 2.02, "interface_energy_J_per_m2": 1.15, "rough_electron_barrier_at_the_opposite_face_eV": 0.76, "k_mesh": [6, 4, 1], "largest_force_eV_per_angstrom": 0.088, "relaxation_settled": true, "thickest_mixed_layer_angstrom": 0.0, "contact_atoms": 30, "contact_atoms_over_3.6_angstrom_from_the_semiconductors": 20, "structure_from_the_learned_potential": {"lattice_angstrom": [[0.0, 5.329, 0.0], [-7.692, -2.664, 0.0], [-3.211, -0.16, 36.486]], "species": ["Ag", "Ag", "Ag", "Ag", "Ag", "Ag", "Sc", "Sc", "Sc", "Sc", "C", "C", "C", "C", "C", "Si", "Si", "Si", "Si", "Si", "C", "C", "C", "C", "C", "Si", "Si", "Si", "Si", "Si", "C", "C", "C", "C", "C", "Si", "Si", "Si", "Si", "Si", "C", "C", "C", "C", "C", "Si", "Si", "Si", "Si", "Si", "C", "C", "C", "C", "C", "Si", "Si", "Si", "Si", "Si", "C", "C", "C", "C", "C", "Si", "Si", "Si", "Si", "Si", "C", "C", "C", "C", "C", "Si", "Si", "Si", "Si", "Si", "C", "C", "C", "C", "C", "Si", "Si", "Si", "Si", "Si", "C", "C", "C", "C", "C", "Si", "Si", "Si", "Si", "Si", "Sc", "Sc", "Ag", "Ag", "Ag", "Ag", "Ag", "Ag", "Ag", "Sc", "Ag", "Ag", "Sc", "Ag", "Ag", "Ag", "Ag", "Sc", "Ag", "Ag"], "cartesian_positions_angstrom": [[-4.635, 0.875, -14.538], [-3.087, 3.524, -14.523], [-1.482, 0.966, -14.534], [-7.677, 0.892, -14.462], [-6.187, -1.807, -14.424], [-3.056, 0.001, -12.441], [-4.578, 2.646, -12.042], [-6.122, 0.015, -12.06], [-0.024, 0.003, -12.046], [-1.568, 2.637, -12.039], [-6.139, -1.763, -10.438], [-0.014, 3.564, -10.438], [-3.076, 3.498, -10.404], [-4.644, 0.898, -10.397], [-1.51, 0.896, -10.396], [-4.582, -0.881, -9.762], [-1.572, 4.446, -9.76], [-6.166, 1.793, -9.739], [-7.675, -0.872, -9.739], [-3.078, 1.722, -9.737], [-4.615, -0.891, -7.877], [-1.54, 4.437, -7.877], [-7.686, -0.883, -7.864], [-6.162, 1.782, -7.864], [-3.078, 1.768, -7.86], [-4.616, 2.664, -7.232], [-1.54, 2.664, -7.231], [-6.149, 0.002, -7.23], [-0.006, 0.002, -7.23], [-3.078, -0.006, -7.225], [-6.152, 0.0, -5.347], [-3.078, -0.003, -5.344], [-4.617, 2.664, -5.348], [-0.004, 0.0, -5.347], [-1.539, 2.664, -5.347], [-0.0, 1.777, -4.715], [-4.616, -0.889, -4.713], [-6.155, 1.777, -4.715], [-1.539, 4.44, -4.713], [-3.078, 1.776, -4.716], [0.0, 1.776, -2.831], [-4.615, -0.888, -2.831], [-6.153, 1.776, -2.831], [-1.538, 4.441, -2.831], [-3.077, 1.776, -2.831], [-1.538, 0.888, -2.204], [-6.153, -1.776, -2.204], [0.0, 3.553, -2.204], [-3.077, 3.553, -2.204], [-4.615, 0.888, -2.204], [-1.538, 0.888, -0.317], [-6.153, -1.776, -0.317], [0.0, 3.553, -0.317], [-3.077, 3.553, -0.317], [-4.615, 0.888, -0.317], [-6.153, 0.0, 0.314], [-3.077, 0.0, 0.314], [-4.615, 2.664, 0.314], [0.0, 0.0, 0.314], [-1.538, 2.664, 0.314], [-6.153, 0.0, 2.206], [-3.077, 0.0, 2.206], [-4.615, 2.664, 2.206], [0.0, 0.0, 2.206], [-1.538, 2.664, 2.206], [-1.538, 0.888, 2.831], [-6.153, -1.776, 2.831], [0.0, 3.553, 2.831], [-3.077, 3.553, 2.831], [-4.615, 0.888, 2.831], [-1.541, 0.888, 4.726], [-6.156, -1.774, 4.72], [0.003, 3.555, 4.72], [-3.077, 3.551, 4.72], [-4.611, 0.887, 4.726], [-0.005, 1.78, 5.342], [-4.615, -0.893, 5.344], [-6.148, 1.78, 5.342], [-1.538, 4.436, 5.343], [-3.076, 1.781, 5.356], [-1.539, 4.433, 7.236], [-6.146, 1.784, 7.236], [-0.007, 1.783, 7.235], [-4.615, -0.896, 7.238], [-3.076, 1.788, 7.266], [-0.003, 5.33, 7.837], [-6.152, 0.002, 7.837], [-3.076, -0.001, 7.846], [-1.531, 2.669, 7.898], [-4.621, 2.668, 7.897], [-0.015, 5.325, 9.714], [-6.147, -0.004, 9.715], [-3.076, 0.005, 9.721], [-1.519, 2.668, 9.854], [-4.636, 2.667, 9.854], [-6.222, 1.742, 10.392], [-4.608, -0.837, 10.415], [-7.63, -0.928, 10.414], [-1.551, 4.488, 10.424], [-3.074, 1.749, 10.438], [-4.659, 2.66, 12.564], [-1.472, 2.599, 12.624], [-3.145, -0.042, 12.649], [-6.184, -0.038, 12.7], [-0.017, 5.237, 12.695], [-1.674, 4.309, 14.982], [-4.717, -0.994, 15.01], [-3.233, 1.663, 14.991], [-0.093, 1.616, 15.036], [-6.319, 1.604, 15.148], [-1.68, 0.708, 17.297], [-0.2, 3.341, 17.365], [-3.211, 3.4, 17.335], [-6.254, -1.871, 17.363], [-4.727, 0.761, 17.402], [-6.284, -0.16, 19.67], [-4.764, 2.57, 19.674], [-0.178, 5.151, 19.631], [-3.196, -0.125, 19.678], [-1.687, 2.461, 19.68]]}, "structure_relaxed_in_r2scan": {"lattice_angstrom": [[0.0, 5.329, 0.0], [-7.692, -2.664, 0.0], [-3.218, -0.131, 36.501]], "species": ["Ag", "Ag", "Ag", "Ag", "Ag", "Ag", "Sc", "Sc", "Sc", "Sc", "C", "C", "C", "C", "C", "Si", "Si", "Si", "Si", "Si", "C", "C", "C", "C", "C", "Si", "Si", "Si", "Si", "Si", "C", "C", "C", "C", "C", "Si", "Si", "Si", "Si", "Si", "C", "C", "C", "C", "C", "Si", "Si", "Si", "Si", "Si", "C", "C", "C", "C", "C", "Si", "Si", "Si", "Si", "Si", "C", "C", "C", "C", "C", "Si", "Si", "Si", "Si", "Si", "C", "C", "C", "C", "C", "Si", "Si", "Si", "Si", "Si", "C", "C", "C", "C", "C", "Si", "Si", "Si", "Si", "Si", "C", "C", "C", "C", "C", "Si", "Si", "Si", "Si", "Si", "Sc", "Sc", "Ag", "Ag", "Ag", "Ag", "Ag", "Ag", "Ag", "Sc", "Ag", "Ag", "Sc", "Ag", "Ag", "Ag", "Ag", "Sc", "Ag", "Ag"], "cartesian_positions_angstrom": [[-4.67, 0.868, -14.566], [-3.108, 3.49, -14.555], [-1.468, 0.983, -14.56], [-7.71, 0.855, -14.447], [-6.146, -1.813, -14.425], [-3.045, -0.001, -12.541], [-4.598, 2.627, -12.008], [-6.154, 0.05, -12.099], [0.012, 0.035, -12.078], [-1.557, 2.629, -12.009], [-6.131, -1.761, -10.426], [-0.023, 3.566, -10.429], [-3.076, 3.512, -10.397], [-4.63, 0.896, -10.39], [-1.522, 0.896, -10.391], [-4.588, -0.873, -9.761], [-1.567, 4.454, -9.76], [-6.165, 1.788, -9.759], [-7.676, -0.875, -9.758], [-3.077, 1.732, -9.731], [-4.613, -0.889, -7.872], [-1.54, 4.44, -7.872], [-7.684, -0.881, -7.87], [-6.161, 1.782, -7.871], [-3.076, 1.769, -7.853], [-4.616, 2.666, -7.238], [-1.537, 2.666, -7.237], [-6.149, 0.004, -7.238], [-0.003, 0.004, -7.238], [-3.077, -0.006, -7.228], [-6.151, 0.002, -5.346], [-3.076, -0.003, -5.34], [-4.616, 2.665, -5.346], [-0.002, 0.002, -5.346], [-1.537, 2.665, -5.346], [0.001, 1.778, -4.717], [-4.616, -0.889, -4.716], [-6.154, 1.778, -4.717], [-1.537, 4.44, -4.715], [-3.076, 1.776, -4.717], [0.0, 1.776, -2.831], [-4.615, -0.888, -2.831], [-6.153, 1.776, -2.831], [-1.538, 4.441, -2.831], [-3.077, 1.776, -2.831], [-1.538, 0.888, -2.204], [-6.153, -1.776, -2.204], [0.0, 3.553, -2.204], [-3.077, 3.553, -2.204], [-4.615, 0.888, -2.204], [-1.538, 0.888, -0.317], [-6.153, -1.776, -0.317], [0.0, 3.553, -0.317], [-3.077, 3.553, -0.317], [-4.615, 0.888, -0.317], [-6.153, 0.0, 0.314], [-3.077, 0.0, 0.314], [-4.615, 2.664, 0.314], [0.0, 0.0, 0.314], [-1.538, 2.664, 0.314], [-6.153, 0.0, 2.206], [-3.077, 0.0, 2.206], [-4.615, 2.664, 2.206], [0.0, 0.0, 2.206], [-1.538, 2.664, 2.206], [-1.538, 0.888, 2.831], [-6.153, -1.776, 2.831], [0.0, 3.553, 2.831], [-3.077, 3.553, 2.831], [-4.615, 0.888, 2.831], [-1.543, 0.887, 4.724], [-6.156, -1.775, 4.718], [0.001, 3.554, 4.718], [-3.077, 3.551, 4.717], [-4.613, 0.887, 4.724], [-0.005, 1.779, 5.343], [-4.615, -0.894, 5.345], [-6.15, 1.779, 5.343], [-1.54, 4.435, 5.344], [-3.078, 1.782, 5.355], [-1.54, 4.43, 7.233], [-6.148, 1.78, 7.231], [-0.007, 1.779, 7.231], [-4.613, -0.896, 7.235], [-3.078, 1.787, 7.26], [-0.005, 5.326, 7.841], [-6.152, -0.002, 7.841], [-3.074, 0.002, 7.851], [-1.531, 2.665, 7.898], [-4.623, 2.666, 7.898], [-0.01, 5.318, 9.714], [-6.141, -0.012, 9.716], [-3.068, 0.008, 9.724], [-1.516, 2.664, 9.84], [-4.631, 2.664, 9.839], [-6.216, 1.734, 10.391], [-4.593, -0.842, 10.42], [-7.628, -0.93, 10.419], [-1.546, 4.478, 10.437], [-3.07, 1.758, 10.429], [-4.719, 2.676, 12.515], [-1.482, 2.602, 12.616], [-3.136, -0.059, 12.693], [-6.205, -0.025, 12.741], [-0.016, 5.226, 12.726], [-1.621, 4.318, 14.998], [-4.697, -0.997, 15.007], [-3.236, 1.67, 14.966], [-0.086, 1.629, 15.03], [-6.266, 1.625, 15.221], [-1.683, 0.713, 17.304], [-0.231, 3.321, 17.372], [-3.204, 3.406, 17.329], [-6.25, -1.812, 17.374], [-4.68, 0.761, 17.42], [-6.279, -0.138, 19.675], [-4.777, 2.557, 19.66], [-0.198, 5.141, 19.602], [-3.193, -0.173, 19.72], [-1.721, 2.458, 19.685]]}}, {"contact_face": "(100)", "contact_strains_percent": [6.8, 0.1], "area_angstrom2": 57.4, "formula": "C63Ag34Sc13Si63", "electron_barrier_eV": 1.03, "hole_barrier_eV": 1.88, "interface_energy_J_per_m2": 1.42, "rough_electron_barrier_at_the_opposite_face_eV": 0.9, "k_mesh": [4, 4, 1], "largest_force_eV_per_angstrom": 0.052, "relaxation_settled": true, "thickest_mixed_layer_angstrom": 0.0, "contact_atoms": 47, "contact_atoms_over_3.6_angstrom_from_the_semiconductors": 33, "structure_from_the_learned_potential": {"lattice_angstrom": [[-1.538, 7.993, 0.0], [-6.153, -5.329, 0.0], [-3.368, 0.95, 38.358]], "species": ["Sc", "Sc", "Ag", "Ag", "Ag", "Ag", "Ag", "Ag", "Ag", "Ag", "Sc", "Sc", "Sc", "Sc", "C", "C", "C", "C", "C", "C", "C", "Si", "Si", "Si", "Si", "Si", "Si", "Si", "C", "C", "C", "C", "C", "C", "C", "Si", "Si", "Si", "Si", "Si", "Si", "Si", "C", "C", "C", "C", "C", "C", "C", "Si", "Si", "Si", "Si", "Si", "Si", "Si", "C", "C", "C", "C", "C", "C", "C", "Si", "Si", "Si", "Si", "Si", "Si", "Si", "C", "C", "C", "C", "C", "C", "C", "Si", "Si", "Si", "Si", "Si", "Si", "Si", "C", "C", "C", "C", "C", "C", "C", "Si", "Si", "Si", "Si", "Si", "Si", "Si", "C", "C", "C", "C", "C", "C", "C", "Si", "Si", "Si", "Si", "Si", "Si", "Si", "C", "C", "C", "C", "C", "C", "C", "Si", "Si", "Si", "Si", "Si", "Si", "Si", "C", "C", "C", "C", "C", "C", "C", "Si", "Si", "Si", "Si", "Si", "Si", "Si", "Sc", "Ag", "Ag", "Sc", "Sc", "Ag", "Ag", "Ag", "Ag", "Ag", "Ag", "Ag", "Ag", "Sc", "Sc", "Ag", "Ag", "Ag", "Ag", "Ag", "Ag", "Ag", "Ag", "Sc", "Sc", "Ag", "Ag", "Ag", "Ag", "Ag", "Ag", "Ag", "Ag"], "cartesian_positions_angstrom": [[-4.793, 1.039, -15.712], [-1.587, 3.874, -15.625], [-4.618, 4.087, -15.061], [-1.438, 6.819, -14.914], [-2.946, -1.083, -14.441], [-5.969, -3.639, -14.321], [-2.637, 1.746, -14.12], [-5.867, -0.593, -13.546], [-2.766, 5.092, -13.155], [-5.145, 2.222, -13.1], [-4.339, -2.832, -12.119], [-1.569, 7.738, -12.017], [-3.28, 0.084, -11.873], [-1.526, 2.834, -11.872], [-1.554, 0.871, -10.484], [-6.15, 3.541, -10.475], [-3.138, -1.778, -10.433], [-6.155, -1.81, -10.417], [-1.532, 6.27, -10.378], [-3.015, 3.568, -10.38], [-4.591, 0.872, -10.344], [-4.565, 4.412, -9.798], [-6.106, 1.768, -9.778], [-1.523, 4.523, -9.76], [-1.57, -0.938, -9.756], [-6.14, -3.583, -9.752], [-4.677, -0.906, -9.722], [-3.099, 1.813, -9.718], [-4.619, 4.439, -7.896], [-6.15, 1.786, -7.874], [-1.556, -0.887, -7.874], [-6.158, -3.566, -7.872], [-1.526, 4.449, -7.868], [-3.066, 1.776, -7.847], [-4.625, -0.896, -7.846], [-3.08, 5.324, -7.241], [-1.541, 7.982, -7.238], [-4.615, -2.674, -7.235], [-4.617, 2.668, -7.232], [-1.532, 2.672, -7.232], [-3.085, -0.004, -7.225], [-6.154, 0.011, -7.222], [-4.616, -2.671, -5.347], [-6.154, 0.004, -5.339], [-3.08, -0.001, -5.341], [-4.615, 2.666, -5.345], [-0.004, -0.004, -5.348], [-1.535, 2.667, -5.345], [-3.08, 5.328, -5.35], [-6.154, -3.556, -4.718], [-1.538, 4.443, -4.717], [-4.617, -0.891, -4.716], [-6.154, 1.779, -4.716], [-1.541, -0.89, -4.718], [-3.075, 1.778, -4.718], [-4.615, 4.44, -4.716], [-6.153, -3.553, -2.831], [-1.538, 4.441, -2.831], [-4.615, -0.888, -2.831], [-6.153, 1.776, -2.831], [-1.538, -0.888, -2.831], [-3.077, 1.776, -2.831], [-4.615, 4.441, -2.831], [-1.538, 0.888, -2.204], [-3.077, 3.553, -2.204], [-6.153, -1.776, -2.204], [-1.538, 6.217, -2.204], [-3.077, -1.776, -2.204], [-4.615, 0.888, -2.204], [-6.153, 3.553, -2.204], [-1.538, 0.888, -0.317], [-3.077, 3.553, -0.317], [-6.153, -1.776, -0.317], [-1.538, 6.217, -0.317], [-3.077, -1.776, -0.317], [-4.615, 0.888, -0.317], [-6.153, 3.553, -0.317], [-4.615, -2.664, 0.314], [-6.153, 0.0, 0.314], [-3.077, 0.0, 0.314], [-4.615, 2.664, 0.314], [0.0, 0.0, 0.314], [-1.538, 2.664, 0.314], [-3.077, 5.329, 0.314], [-4.615, -2.664, 2.206], [-6.153, 0.0, 2.206], [-3.077, 0.0, 2.206], [-4.615, 2.664, 2.206], [0.0, 0.0, 2.206], [-1.538, 2.664, 2.206], [-3.077, 5.329, 2.206], [-1.538, 0.888, 2.831], [-3.077, 3.553, 2.831], [-6.153, -1.776, 2.831], [-1.538, 6.217, 2.831], [-3.077, -1.776, 2.831], [-4.615, 0.888, 2.831], [-6.153, 3.553, 2.831], [-1.542, 0.886, 4.724], [-3.075, 3.549, 4.723], [-6.154, -1.774, 4.722], [-1.541, 6.218, 4.728], [-3.074, -1.778, 4.722], [-4.613, 0.89, 4.719], [-6.151, 3.556, 4.72], [-6.157, -3.553, 5.337], [-1.542, 4.44, 5.351], [-4.612, -0.885, 5.338], [-6.151, 1.779, 5.34], [-1.543, -0.889, 5.358], [-3.078, 1.775, 5.355], [-4.609, 4.438, 5.348], [-6.157, -3.553, 7.22], [-6.146, 1.78, 7.225], [-4.61, -0.882, 7.224], [-4.604, 4.44, 7.245], [-1.545, 4.442, 7.253], [-3.08, 1.781, 7.26], [-1.545, -0.884, 7.268], [-4.616, -2.664, 7.821], [-6.147, 0.005, 7.842], [-7.676, 2.666, 7.852], [-1.532, 2.659, 7.871], [-3.093, 0.012, 7.889], [-4.623, 2.667, 7.887], [-3.078, 5.334, 7.894], [-4.62, -2.676, 9.685], [-6.145, -0.01, 9.717], [-7.656, 2.654, 9.735], [-1.525, 2.65, 9.786], [-4.64, 2.674, 9.802], [-3.119, 0.032, 9.82], [-3.081, 5.351, 9.84], [-1.489, 4.436, 10.375], [-1.538, -0.804, 10.377], [-6.115, -3.58, 10.395], [-4.662, -0.943, 10.391], [-4.656, 4.449, 10.403], [-6.16, 1.717, 10.466], [-3.086, 1.844, 10.468], [-2.829, 5.401, 12.449], [-4.169, -2.596, 12.574], [-0.811, 0.169, 12.632], [-3.651, 0.304, 12.686], [-1.084, 3.001, 12.722], [-6.334, 1.161, 13.174], [-4.09, 3.12, 13.548], [-5.312, -4.145, 14.495], [-2.436, -1.399, 14.587], [-5.332, -1.19, 14.841], [-2.112, 1.442, 14.999], [-2.029, 4.409, 15.273], [-5.02, 1.579, 15.678], [-4.863, 4.567, 16.262], [-1.78, 7.231, 16.19], [-6.284, -3.091, 16.917], [-3.248, -0.438, 16.994], [-3.013, 2.561, 17.495], [-6.229, -0.24, 17.476], [-2.901, 5.43, 18.148], [-6.012, 2.753, 18.201], [-4.354, -2.298, 18.837], [-1.22, 0.406, 18.824], [-1.084, 3.306, 19.509], [-4.195, 0.675, 19.401], [-4.02, 3.628, 20.071], [-7.126, 0.897, 20.084], [-5.403, -4.127, 20.796], [-2.385, -1.429, 20.688], [-5.236, -1.154, 21.408], [-2.23, 1.47, 21.398], [-2.118, 4.425, 22.033], [-5.097, 1.738, 21.886]]}, "structure_relaxed_in_r2scan": {"lattice_angstrom": [[-1.538, 7.993, 0.0], [-6.153, -5.329, 0.0], [-3.382, 0.966, 38.326]], "species": ["Sc", "Sc", "Ag", "Ag", "Ag", "Ag", "Ag", "Ag", "Ag", "Ag", "Sc", "Sc", "Sc", "Sc", "C", "C", "C", "C", "C", "C", "C", "Si", "Si", "Si", "Si", "Si", "Si", "Si", "C", "C", "C", "C", "C", "C", "C", "Si", "Si", "Si", "Si", "Si", "Si", "Si", "C", "C", "C", "C", "C", "C", "C", "Si", "Si", "Si", "Si", "Si", "Si", "Si", "C", "C", "C", "C", "C", "C", "C", "Si", "Si", "Si", "Si", "Si", "Si", "Si", "C", "C", "C", "C", "C", "C", "C", "Si", "Si", "Si", "Si", "Si", "Si", "Si", "C", "C", "C", "C", "C", "C", "C", "Si", "Si", "Si", "Si", "Si", "Si", "Si", "C", "C", "C", "C", "C", "C", "C", "Si", "Si", "Si", "Si", "Si", "Si", "Si", "C", "C", "C", "C", "C", "C", "C", "Si", "Si", "Si", "Si", "Si", "Si", "Si", "C", "C", "C", "C", "C", "C", "C", "Si", "Si", "Si", "Si", "Si", "Si", "Si", "Sc", "Ag", "Ag", "Sc", "Sc", "Ag", "Ag", "Ag", "Ag", "Ag", "Ag", "Ag", "Ag", "Sc", "Sc", "Ag", "Ag", "Ag", "Ag", "Ag", "Ag", "Ag", "Ag", "Sc", "Sc", "Ag", "Ag", "Ag", "Ag", "Ag", "Ag", "Ag", "Ag"], "cartesian_positions_angstrom": [[-4.762, 1.042, -15.747], [-1.588, 3.838, -15.665], [-4.612, 4.088, -15.08], [-1.384, 6.807, -14.941], [-2.952, -1.054, -14.442], [-5.97, -3.644, -14.318], [-2.656, 1.783, -14.106], [-5.828, -0.656, -13.627], [-2.741, 5.089, -13.252], [-5.201, 2.196, -13.188], [-4.26, -2.884, -12.159], [-1.562, 7.732, -12.021], [-3.303, 0.097, -11.872], [-1.533, 2.869, -11.885], [-1.556, 0.88, -10.494], [-6.157, 3.545, -10.472], [-3.133, -1.768, -10.431], [-6.152, -1.801, -10.411], [-1.54, 6.264, -10.376], [-3.025, 3.566, -10.371], [-4.595, 0.871, -10.329], [-4.568, 4.416, -9.8], [-6.114, 1.766, -9.783], [-1.527, 4.518, -9.758], [-1.567, -0.931, -9.763], [-6.136, -3.568, -9.765], [-4.67, -0.908, -9.72], [-3.103, 1.815, -9.718], [-4.619, 4.44, -7.895], [-6.15, 1.786, -7.874], [-1.557, -0.884, -7.876], [-6.161, -3.565, -7.876], [-1.526, 4.452, -7.864], [-3.064, 1.776, -7.846], [-4.625, -0.896, -7.842], [-3.08, 5.327, -7.247], [-1.541, 7.985, -7.244], [-4.616, -2.674, -7.239], [-4.617, 2.669, -7.238], [-1.531, 2.673, -7.234], [-3.085, -0.002, -7.228], [-6.153, 0.012, -7.226], [-4.616, -2.67, -5.346], [-6.153, 0.005, -5.337], [-3.079, -0.0, -5.339], [-4.614, 2.667, -5.345], [-0.004, -0.003, -5.348], [-1.533, 2.667, -5.343], [-3.08, 5.329, -5.351], [-6.154, -3.556, -4.717], [-1.539, 4.444, -4.718], [-4.617, -0.89, -4.717], [-6.154, 1.779, -4.717], [-1.54, -0.889, -4.718], [-3.075, 1.778, -4.718], [-4.615, 4.441, -4.718], [-6.153, -3.553, -2.831], [-1.538, 4.441, -2.831], [-4.615, -0.888, -2.831], [-6.153, 1.776, -2.831], [-1.538, -0.888, -2.831], [-3.077, 1.776, -2.831], [-4.615, 4.441, -2.831], [-1.538, 0.888, -2.204], [-3.077, 3.553, -2.204], [-6.153, -1.776, -2.204], [-1.538, 6.217, -2.204], [-3.077, -1.776, -2.204], [-4.615, 0.888, -2.204], [-6.153, 3.553, -2.204], [-1.538, 0.888, -0.317], [-3.077, 3.553, -0.317], [-6.153, -1.776, -0.317], [-1.538, 6.217, -0.317], [-3.077, -1.776, -0.317], [-4.615, 0.888, -0.317], [-6.153, 3.553, -0.317], [-4.615, -2.664, 0.314], [-6.153, 0.0, 0.314], [-3.077, 0.0, 0.314], [-4.615, 2.664, 0.314], [0.0, 0.0, 0.314], [-1.538, 2.664, 0.314], [-3.077, 5.329, 0.314], [-4.615, -2.664, 2.206], [-6.153, 0.0, 2.206], [-3.077, 0.0, 2.206], [-4.615, 2.664, 2.206], [0.0, 0.0, 2.206], [-1.538, 2.664, 2.206], [-3.077, 5.329, 2.206], [-1.538, 0.888, 2.831], [-3.077, 3.553, 2.831], [-6.153, -1.776, 2.831], [-1.538, 6.217, 2.831], [-3.077, -1.776, 2.831], [-4.615, 0.888, 2.831], [-6.153, 3.553, 2.831], [-1.539, 0.885, 4.721], [-3.072, 3.551, 4.718], [-6.152, -1.775, 4.719], [-1.537, 6.218, 4.725], [-3.072, -1.779, 4.72], [-4.61, 0.89, 4.716], [-6.148, 3.554, 4.718], [-6.153, -3.555, 5.336], [-1.538, 4.441, 5.35], [-4.609, -0.887, 5.338], [-6.146, 1.778, 5.344], [-1.538, -0.89, 5.356], [-3.074, 1.777, 5.351], [-4.604, 4.437, 5.348], [-6.15, -3.56, 7.215], [-6.139, 1.774, 7.228], [-4.606, -0.889, 7.22], [-4.596, 4.436, 7.242], [-1.538, 4.44, 7.247], [-3.074, 1.78, 7.25], [-1.536, -0.886, 7.263], [-4.609, -2.675, 7.824], [-6.14, -0.003, 7.853], [-7.666, 2.662, 7.862], [-1.522, 2.657, 7.864], [-3.087, 0.01, 7.877], [-4.616, 2.662, 7.896], [-3.07, 5.332, 7.899], [-4.605, -2.696, 9.685], [-6.127, -0.022, 9.732], [-7.645, 2.651, 9.751], [-1.509, 2.647, 9.769], [-4.623, 2.659, 9.812], [-3.1, 0.026, 9.79], [-3.062, 5.345, 9.84], [-1.476, 4.422, 10.376], [-1.536, -0.803, 10.365], [-6.108, -3.582, 10.418], [-4.628, -0.958, 10.384], [-4.64, 4.432, 10.426], [-6.148, 1.706, 10.504], [-3.056, 1.832, 10.454], [-2.882, 5.408, 12.399], [-4.281, -2.53, 12.529], [-0.911, 0.156, 12.659], [-3.726, 0.36, 12.678], [-1.169, 2.951, 12.72], [-6.375, 1.216, 13.162], [-4.138, 3.212, 13.594], [-5.326, -4.144, 14.454], [-2.486, -1.42, 14.568], [-5.358, -1.209, 14.83], [-2.133, 1.42, 15.014], [-2.054, 4.442, 15.263], [-5.052, 1.576, 15.652], [-4.908, 4.554, 16.281], [-1.802, 7.262, 16.164], [-6.298, -3.092, 16.902], [-3.251, -0.449, 16.982], [-3.029, 2.552, 17.492], [-6.232, -0.241, 17.46], [-2.887, 5.428, 18.11], [-6.014, 2.725, 18.199], [-4.379, -2.284, 18.811], [-1.241, 0.408, 18.801], [-1.083, 3.308, 19.494], [-4.198, 0.666, 19.381], [-4.016, 3.637, 20.044], [-7.116, 0.882, 20.068], [-5.429, -4.102, 20.75], [-2.399, -1.425, 20.653], [-5.236, -1.138, 21.388], [-2.243, 1.48, 21.369], [-2.127, 4.428, 21.999], [-5.118, 1.763, 21.872]]}}], "notes_on_the_results": {"notes": ["the search could add or remove atoms at the chemical potentials given, as if from a reservoir, and the interface energy includes what that gained; had the two crystals been their only source, with pure elements left over, the same cells would give 1.62 J/m², or less if those elements reacted in turn"]}, "run_times": ["structure search with the learned potential PET-MAD, 3 runs (108 to 173 atoms): 611 to 856 s each on 16 vCPUs (AMD EPYC).", "r²SCAN relaxation in our DFT code, 2 runs (120 to 173 atoms): 155 to 259 s each on 16 vCPUs (Intel Xeon).", "r²SCAN single point in our DFT code (120 atoms): 453 s on 16 vCPUs (Intel Xeon).", "r²SCAN single point in our DFT code (173 atoms): 198 s on 16 vCPUs (Intel Xeon)."]}